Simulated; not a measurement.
{"formula": "FePdPt2", "space_group": "P4/mmm", "property": "relaxed structure and formation energy", "method": {"name": "r²SCAN", "program": "our DFT code", "known_error": "On magnetic metals in our tests, it missed measured formation enthalpies by 0.08 eV per atom and volumes by 2% on average. Its competing phases and elements may have used one too. Put on one zero, their energies agreed within 0.13 meV per atom in nine of ten, but about one magnetic run in fifty ended in another state."}, "notes": ["A learned potential took the relaxation's first steps, and DFT finished it. No distortion of lower symmetry was looked for, except any that an order of spins or orbitals brings, so the crystal may be unstable against one.", "The values with spin–orbit coupling rest on a further run, with no atom moved and the spins started along c. All the others leave it out. In our tests on six compounds, our DFT code and VASP differed by 0.01 eV per atom on average in the coupling's effect on the formation energy.", "The hull is built from a list of measured and predicted phases of these elements, in the same method. Most of those were relaxed by a learned potential and then loosely by DFT, which in a few left the potential's cell as it was.", "In our tests the cohesive energies of 22 transition metals missed by 0.4 eV per atom on average, and a compound carries its elements' errors in proportion.", "The states at the Fermi level are averaged over about 0.1 eV.", "The formation energy is relative to ferromagnetic bcc Fe, fcc Pd (ferromagnetic in r²SCAN, unlike the real metal; the moments lower that metal by about 10 meV per Pd atom) and fcc Pt.", "r²SCAN puts the magnetic metals Cr, Fe and Co too low in energy beside many of their compounds, so one that has been made can seem unstable, most of all where that element is among its competing phases. In our tests, the formation energies of CoSb, Co₂P, Zr₂Co, HfCo₂, FeGe, FeSi and Cr₃Si lay about 0.1 to 0.2 eV per atom above measured ones, but those of Pt's alloys with Cr or Fe (CrPt₃, FePt, FePt₃ and Fe₃Pt) lay about as far below.", "r²SCAN can give a metal moments that are too large, or that the real one lacks, and can choose the wrong order."], "caution": "Some of these results are doubtful; see the notes after them.", "values": {"formation_energy_eV_per_atom": -0.258, "energy_above_hull_meV_per_atom": 0, "cohesive_energy_eV_per_atom": 5.29, "band_gap_eV": 0.0, "states_at_fermi_level_per_eV_per_atom": 0.65, "unenhanced_sommerfeld_coefficient_mJ_per_K2_per_mol_of_atoms": 1.52, "density_g_per_cm3": 15.79, "volume_Å3_per_atom": 14.52, "magnetic_order": "ferromagnetic", "kind_of_order_is_decided_in_this_method": false, "net_moment_μB_per_formula_unit": 4.15, "formation_energy_with_spin_orbit_eV_per_atom": -0.244, "band_gap_with_spin_orbit_eV": 0.0, "states_at_fermi_level_with_spin_orbit_per_eV_per_atom": 0.7, "dimensions_of_bonding": 3, "is_polar": false, "nearest_neighbours_Å": {"Fe–Pt": 2.65, "Pd–Pd": 2.74}, "neighbours": {"Fe": "8 Pt at 2.65 Å and 4 Fe at 2.74 Å [cuboctahedron]", "Pd": "4 Pd at 2.74 Å and 8 Pt at 2.83 Å [cuboctahedron]", "Pt": "4 Fe at 2.65 Å, 4 Pt at 2.74 Å and 4 Pd at 2.83 Å [cuboctahedron]"}, "shortest_distances_of_other_pairs_Å": {"Fe–Pd": 3.87}, "lowest_mixture_of_other_formulas": [{"formula": "FePt3", "space_group": "Pm-3m", "share_of_atoms": 0.643, "formation_energy_eV_per_atom": -0.297, "structure_is_from": "the Materials Project"}, {"formula": "Fe2Pd7", "space_group": "Fmmm", "share_of_atoms": 0.321, "formation_energy_eV_per_atom": -0.157, "structure_is_by_analogy": true}, {"formula": "FePt", "space_group": "P4/mmm", "share_of_atoms": 0.036, "formation_energy_eV_per_atom": -0.341, "structure_is_from": "the Materials Project"}], "energy_above_that_mixture_meV_per_atom": -4}, "structure": {"cell": {"a": 2.741, "c": 7.73}, "sites": [["Fe", "1a", 0, 0, 0], ["Pd", "1b", 0, 0, 0.5], ["Pt", "2h", 0.5, 0.5, 0.2334]], "relaxed_in": "r²SCAN", "before_relaxation": {"source": "a calculated one from the Alexandria database", "space_group": "P4/mmm", "cell": {"a": 2.752, "c": 7.817}, "sites": [["Fe", "1a", 0, 0, 0], ["Pd", "1b", 0, 0, 0.5], ["Pt", "2h", 0.5, 0.5, 0.2327]]}}, "notes_on_the_results": {"notes": ["Another structure of this formula, one built by analogy with a form of FeNiPt₂, in space group P4/mmm too, lies 3 meV per atom below the crystal, which counts as a tie, and has nearly the same volume.", "The relaxed crystal is itself among the listed phases, one from Alexandria.", "The magnetic order is undecided, since the lowest states are too close to rank with confidence."]}, "run_times": {"relaxation_and_ground_state": ["The learned potential PET-OMat, first guess at the structure, which DFT may not use (4 atoms): 9 s on 4 vCPUs (Intel Xeon).", "Our DFT code, r²SCAN single point, 13 runs: from 8 s (4 atoms, 726 k-points, light settings) to 27 s (8 atoms, 384 k-points, spin-polarised, light settings) on 4 vCPUs (AMD EPYC), summing to 2.7 min.", "Our DFT code, r²SCAN single point, 4 runs (spin-polarised): from 13 s (16 atoms, 192 k-points, light settings) to 26 s (16 atoms, 250 k-points, light settings) on 16 vCPUs (AMD EPYC), summing to 77 s.", "Our DFT code, r²SCAN relaxation (4 atoms, 726 k-points, spin-polarised, 4 steps): 14 s on 4 vCPUs (AMD EPYC).", "Our DFT code, r²SCAN relaxation, 4 runs (spin-polarised): from 14 s (8 atoms, 384 k-points, 6 steps) to 25 s (4 atoms, 3,456 k-points, 4 steps) on 16 vCPUs (AMD EPYC), summing to 70 s.", "Our DFT code, r²SCAN single point (4 atoms, 726 k-points, spin-polarised, light settings): 15 s on 4 vCPUs (AMD EPYC).", "Our DFT code, r²SCAN single point with band energies (4 atoms, 3,456 k-points, bands at 333 k-points, spin-polarised): 15 s on 16 vCPUs (AMD EPYC).", "Our DFT code, r²SCAN single point with density of states (4 atoms, 2,250 k-points, spin-polarised): 27 s on 4 vCPUs (AMD EPYC).", "Our DFT code, r²SCAN+SOC single point with density of states (4 atoms, 2,250 k-points): 83 s on 16 vCPUs (AMD EPYC).", "Together these used 80 vCPU-minutes."]}}